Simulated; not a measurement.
{"formula": "La3Rh9B2As", "space_group": "P-3m1", "property": "optical response and colour of a metal", "method": {"name": "r²SCAN", "program": "dft", "known_error": "In our tests on 21 metals, its reflectance near 633 nm missed the measured one by 4 percentage points in the median, but by 19 to 28 in copper, TiN and AuAl₂, and in an earlier test by 38 in VN."}, "notes": ["The spectrum is that of independent particles, without local fields or spin–orbit coupling. The free electrons' damping isn't calculated, but taken as 0.1 eV. The transitions between bands are smeared by 0.1 eV, and their lifetimes, which would smooth peaks and dips, are left out.", "A reflectance is a flat surface's at normal incidence, and the colour is that of its mirror reflection in daylight. They and ε are means over polarisations. The film is free-standing and has that mean ε, and the sunlight is AM1.5G. The sphere is far smaller than the wavelength, and a value for a range is a mean over photon energy.", "r²SCAN misplaces the f levels of La, so the transitions from or to them are unreliable.", "The lowest plasmon is taken as the first energy at which ε₁ rises through zero with an ε₂ under 2, or under 5 if that zero is sharp. The strongest peak of energy loss can lie far higher. Over 8 eV ε₁ often grazes zero, so the plasmon can be many eV wide, and another zero could have counted. Its energy hasn't been tested against measurement."], "structure": {"cell": {"a": 6.177, "c": 7.559}, "sites": [["La", "1a", 0, 0, 0], ["La", "2d", "1/3", "2/3", 0.3313], ["Rh", "3e", 0.5, 0, 0], ["Rh", "6i", 0.1788, 0.8212, 0.6831], ["B", "2d", "1/3", "2/3", 0.8558], ["As", "1b", 0, 0, 0.5]], "relaxed_in": "r²SCAN", "starting_structure": "a calculated one from the Alexandria database"}, "values": {"unscreened_plasma_energy_of_free_electrons_eV": 2.7, "least_unscreened_plasma_energy_over_polarisations_eV": 2.58, "polarisation_of_plasmon_and_onset": "none, as they are those of the mean ε", "lowest_plasmon_eV": 12.19, "interband_onset_eV": null, "reflectance_percent": {"450 nm": 49, "550 nm": 51, "633 nm": 53, "650 nm": 54}, "permittivity_at_633_nm": {"ε1": 3.9, "ε2": 22}, "interband_ε2": {"0.5 eV": 9.1, "0.75 eV": 12, "1 eV": 17, "1.25 eV": 29, "1.5 eV": 35, "2 eV": 21, "3 eV": 16, "5 eV": 11}, "colour_CIELAB": {"L*": 76, "a*": 1, "b*": 2, "C*": 3}, "sunlight_absorbed_by_an_opaque_piece_percent": 48, "daylight_through_a_10_nm_film_percent": 23, "width_of_hyperbolic_range_eV": 0.0, "absorption_of_a_small_sphere_in_water_um2_per_um3": {"400 to 700 nm": 13, "700 to 1350 nm": 3.1}, "mean_interband_ε2_from_800_to_2500_nm": 21}, "ground_state": {"method": "r²SCAN", "program": "dft", "energy_above_hull_meV_per_atom": 43, "magnetic_order": "none"}, "notes_on_the_results": {"notes": ["The free electrons' plasma energy is 2.70 eV (2.8 across c and 2.6 along c). The mean ε₁ first rises through zero at 0.50 eV, but with an ε₂ of 15 that is too damped to count as a plasmon. The lowest zero that is sharp, or has little loss, is the plasmon at 12.19 eV.", "Up to 8 eV, the mean ε₂ of the transitions between bands has local peaks of 36 at 1.4 eV and 7.0 at 7.7 eV. It is already over 1 at 0.3 eV, the lowest energy that is looked at, so no onset is given. A clear window, in which it stays under 1 just above the plasmon, is looked for only where the plasmon lies under 5 eV.", "The absorption of a small sphere of it in water has no strong, clear peak between 0.5 and 5 eV, but rises to 47 μm² per μm³ by 5 eV. The sphere's plasmon needs ε₁ near −3.5 and a small ε₂."]}, "run_times": {"this_property": ["r²SCAN single point with independent-particle optics (15 atoms, 288 k-points, 260 bands, k·p interpolation between the k-points): 8.4 min on 4 vCPUs (Intel Xeon)."]}}